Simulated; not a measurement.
{"formula": "NbIBr3", "space_group": "Immm", "property": "orbital make-up of the electronic states", "method": {"name": "r²SCAN+rVV10, with Löwdin's projections of the states", "program": "our DFT code", "known_error": "In our tests on 61 crystals, our DFT code and VASP agreed within 0.05 eV on a centre and 1 point on a share nine times in ten, but another choice of orbitals often changes a share by 10 to 60% of itself, and typically moves a centre by 0.1 eV, or by 0.3 for an early metal's d and 0.7 for a metal's p."}, "notes": ["Our DFT code projects the states on free atoms' orbitals, made orthogonal by Löwdin's method, and our own script averages over energy, so counts and shares are approximate.", "A shell's centre is the mean energy of the middle 80% of its filled states, over all its element's atoms, and its marks are the means around their 10% and 90% points. Its count includes its share of the bonds, so a formally empty shell has one too.", "Energies are from the valence-band top, and states are counted down to −17 eV. A shell may have gaps between its marks, so its centre is a mean and needn't be a level. Weight in a distant band can pull a mark far out, and the centre too.", "The shares of the highest filled and the lowest empty state are means over any states that are degenerate with them. Those within 0.3 eV can differ, since a flatter band nearby can outweigh that state.", "The rest of the states lies in shells that aren't named, such as most elements' outer s, or in no orbital, as between the atoms. Most metals' empty p shells aren't projected on, so their neighbours' counts and shares take in part of that weight.", "These states are calculated without spin–orbit coupling, which would split Br 4p and I 5p."], "caution": "The crystal's structure or ground state is in some doubt; see the notes after the results.", "structure": {"cell": {"a": 7.411, "b": 8.531, "c": 9.799}, "sites": [["Nb", "4e", 0.2922, 0, 0], ["I", "4i", 0, 0, 0.1991], ["Br", "4j", 0.5, 0, 0.2106], ["Br", "8n", 0.2575, 0.2876, 0]], "relaxed_in": "r²SCAN+rVV10", "starting_structure": "a calculated one, made by putting other elements into a structure from the Materials Project or the Crystallography Open Database and relaxing it with the learned potential PET-OMat"}, "values": {"filled_shells": {"Nb 4d": {"electrons_per_atom": 3.9, "centre_eV": null, "lower_mark_eV": null, "upper_mark_eV": -0.1}, "I 5p": {"electrons_per_atom": 5.2, "centre_eV": -1.71, "lower_mark_eV": -3.7, "upper_mark_eV": -0.3}, "Br 4p": {"electrons_per_atom": 5.2, "centre_eV": -2.71, "lower_mark_eV": -4.4, "upper_mark_eV": -1.0}}, "shares_within_0.3_eV_of_the_valence_band_top_percent": {"Nb 4d": 53, "I 5p": 28, "Br 4p": 17, "the rest": 2}, "shares_within_0.3_eV_of_the_conduction_band_bottom_percent": {"Nb 4d": 66, "Br 4p": 29, "I 5p": 3, "the rest": 3}, "shares_of_the_highest_filled_state_percent": {"Nb 4d": 61, "I 5p": 25, "Br 4p": 11, "the rest": 3}, "shares_of_the_lowest_empty_state_percent": {"Nb 4d": 67, "Br 4p": 28, "I 5p": 2, "the rest": 3}}, "ground_state": {"method": "r²SCAN+rVV10", "program": "our DFT code", "energy_above_hull_meV_per_atom": 4, "magnetic_order": "none"}, "notes_on_the_results": {"notes": ["Part of Nb 4d lies far down, among the s bands, which pull its lower mark down to −7.9 eV, and can pull its centre too, which comes out at −2.79 eV, so neither is given as a value.", "The remaining notes are on the crystal's structure and ground state.", "At its size, the gap in r²SCAN+rVV10 is typically 20 to 40% too narrow, by our tests, and can be under half the real one."]}, "run_times": {"this_property": ["Our DFT code, r²SCAN+rVV10 single point with density of states (10 atoms, 5×5×5 k-mesh, 10×10×10 k-mesh for the density of states): 28 s on 16 vCPUs (Intel Xeon)."]}}